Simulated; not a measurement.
{"formula": "CsI", "space_group": "Pm-3m", "property": "the gap and the moments in a hybrid functional", "method": {"name": "a hybrid functional, starting from the crystal as relaxed in r²SCAN+rVV10", "program": "dft", "settings": {"hybrid": "r2SCANh"}, "run_in": "r²SCANh", "as_run": ["The DFT code calculated the crystal as relaxed in r²SCAN+rVV10, with no atom moved, in r²SCANh, which has 10% exact exchange at every range, with the rest of exchange and correlation from r²SCAN."], "in_general": "Bands and any moments are made self-consistent in the hybrid from the ground state's magnetic order, with atoms held and without spin–orbit coupling. The less a crystal screens, the more exact exchange it needs. In our tests against 125 nonmagnetic solids' measured gaps, HSE06 was mostly nearer where PBE0 gave under 5 eV, which averaged 0.5 too wide. PBE0 was nearer above. Beyond 6.5 eV both fell short. The DFT code gives the levels and the moments, and our own scripts find the band edges among them.", "caveats": ["Spin–orbit coupling, which is left out, may narrow this gap. In our tests on 207 iodides, pooled over methods from PBE and r²SCAN to hybrids and G₀W₀, it took 0.2 eV off the gap in the median, and up to 0.5."]}, "notes": ["The DFT code calculated the crystal as relaxed in r²SCAN+rVV10, with no atom moved, in r²SCANh, which has 10% exact exchange at every range, with the rest of exchange and correlation from r²SCAN."], "structure": {"cell": {"a": 4.537}, "sites": [["Cs", "1a", 0, 0, 0], ["I", "1b", 0.5, 0.5, 0.5]], "relaxed_in": "r²SCAN+rVV10", "starting_structure": "a measured one from the Crystallography Open Database"}, "values": {"band_gap_by_r²SCANh_in_eV": 5.18}, "notes_on_the_results": {"notes": ["Band gap (r²SCANh): 5.18 eV, indirect, from M to Γ. The least direct gap is 5.27 eV, at Γ. Spin–orbit coupling, which is left out, may narrow this gap. In our tests on 207 iodides, pooled over methods from PBE and r²SCAN to hybrids and G₀W₀, it took 0.2 eV off the gap in the median, and up to 0.5. r²SCAN+rVV10's own gap is 4.53 eV, and its least direct gap is 4.61 eV."]}, "run_times": {"this_calculation": ["r²SCANh single point with band energies (2 atoms, 54 k-points, bands at 2 k-points): 16 s on 16 vCPUs (AMD EPYC)."]}}